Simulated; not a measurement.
{"formula": "Ra2AmNbO6", "space_group": "Fm-3m", "property": "electric field gradients and quadrupole couplings", "method": {"name": "r²SCAN", "program": "dft", "known_error": "In our tests on 74 crystals, none a known magnet or with a U, 83 quadrupole couplings lay typically 10% from the measured ones, but small ones can be far off, and in four salts with nearly degenerate d orbitals Fe's Mössbauer splittings were mostly 1.6 to 3 times too large."}, "notes": ["The gradients are for atoms at rest. Vzz is the tensor's principal value of largest size. A coupling is the size of eQVzz/h, for the isotope's tabulated quadrupole moment Q (Stone, IAEA, INDC(NDS)-0833, 2021).", "Spin–orbit coupling is left out, which can move the gradients at and beside Am. In our tests it moved some heavy elements' by next to nothing, and Bi's in Bi₂Se₃ by over half.", "We haven't compared a gradient at Ra with measurement, so the known error doesn't cover it.", "The remaining notes are on the crystal's structure and ground state.", "Nearly all the compounds of Am and Ra from which the hull is built are copies of like elements' compounds, so a missing competing phase is likelier than usual.", "A partly filled 5f shell has several states in r²SCAN, and a calculation can end in one that is up to 0.1 eV per atom above the lowest, with another gap and another ranking of the magnetic orders. In our tests against measurement, r²SCAN bound trivalent americium too weakly, by about 0.8 eV for each Am atom, and tetravalent by 0.4. So it can make americium divalent where it really isn't.", "The ground state's moments on americium are the spins alone, without the orbital moments that spin–orbit coupling brings. In trivalent americium, the usual kind, the orbital moment cancels the spin, so americium may really have no moment.", "r²SCAN puts the filled 5f levels of americium too high and the empty ones too low, so the real gap may be much wider than r²SCAN's, as it was by 1.5 to 2 eV in our tests of three dioxides.", "r²SCAN can choose the wrong magnetic order, or give one to a crystal that really has none."], "caution": "The crystal's structure or ground state is in some doubt; see the notes after the results.", "structure": {"cell": {"a": 8.662}, "sites": [["Ra", "8c", 0.25, 0.25, 0.25], ["Am", "4a", 0, 0, 0], ["Nb", "4b", 0.5, 0.5, 0.5], ["O", "24e", 0.2685, 0, 0]], "relaxed_in": "r²SCAN", "starting_structure": "a guess, made by putting other elements into another crystal's structure, with its cell estimated from like compounds, by learned potentials and a fit to DFT's volumes"}, "values": {"sites": {"Ra": {"Vzz_1e21_V_per_m2": -0.68, "asymmetry": 0.0}, "Am": {"Vzz_1e21_V_per_m2": null}, "Nb": {"Vzz_1e21_V_per_m2": 3.48, "asymmetry": 0.0, "isotope": "93Nb", "quadrupole_coupling_size_MHz": 26.9, "highest_NQR_line_MHz": 4.49}, "O": {"Vzz_1e21_V_per_m2": -0.94, "asymmetry": 0.64, "Vzz_axis": "along ⟨100⟩ (towards a neighbouring Nb)", "isotope": "17O", "quadrupole_coupling_size_MHz": 0.584, "highest_NQR_line_MHz": 0.164}}}, "ground_state": {"method": "r²SCAN", "program": "dft", "energy_above_hull_meV_per_atom": 0, "magnetic_order": "ferromagnetic", "kind_of_order_is_decided_in_this_method": false}, "notes_on_the_results": {"notes": ["In 10²¹ V/m², Vzz comes out as +19.7 (asymmetry 0.00) at Am. That isn't given as a value, since the f shell may be partly filled, and this calculation can't be relied on for which of its orbitals are filled.", "By Löwdin's projections, O's p orbital along the axis of Vzz holds 1.64 electrons, and the two across it 1.65 each on average. These counts move charge from anions to cations, so they compare only between sites with like neighbours, and to about 0.03 electron. In our tests an imbalance of under 0.2 electron followed the gradient poorly.", "The gradients are those of the magnetic state, whose order, uneven filling of the orbitals or slight distortion can give a site a gradient or an asymmetry that the structure's symmetry forbids. Where it makes a site's atoms differ, the largest is given. Vzz runs from −0.94 to +0.34 at O. An NQR line leaves out the hyperfine field of that order, which would split it.", "The remaining notes are on the crystal's structure and ground state.", "The magnetic order is undecided, since the lowest states are too close to rank with confidence.", "A distortion to a lower symmetry strains the crystal by up to 1.3% and shifts atoms by up to 0.03 Å, which is averaged out in the structure that is given."]}, "run_times": {"this_property": ["r²SCAN single point with electric field gradients (10 atoms, 6×6×6 k-mesh, spin-polarised): 46 s on 4 vCPUs (Intel Xeon).", "r²SCAN single point (10 atoms, 6×6×6 k-mesh, spin-polarised): 59 s on 4 vCPUs (Intel Xeon).", "Together these used 7.0 vCPU-minutes."]}}